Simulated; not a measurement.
{"formula": "MgTi4GaC2", "space_group": "P-6m2", "property": "orbital make-up of the electronic states", "method": {"name": "r²SCAN, with Löwdin's projections of the states", "program": "our DFT code", "known_error": "In our tests on 61 crystals, our DFT code and VASP agreed within 0.05 eV on a centre and 1 point on a share nine times in ten, but another choice of orbitals often changes a share by 10 to 60% of itself, and typically moves a centre by 0.1 eV, or by 0.3 for an early metal's d and 0.7 for a metal's p."}, "notes": ["Our DFT code projects the states on free atoms' orbitals, made orthogonal by Löwdin's method, and our own script averages over energy, so counts and shares are approximate.", "A shell's centre is the mean energy of the middle 80% of its filled states, over all its element's atoms, and its marks are the means around their 10% and 90% points. Its count includes its share of the bonds, so a formally empty shell has one too.", "Energies are from the Fermi level, and states are counted down to −17 eV. A shell may have gaps between its marks, so its centre is a mean and needn't be a level. Weight in a distant band can pull a mark far out, and the centre too.", "Densities of states are of both spins, and are converged to about 5%, except beside narrow peaks and in dips. Those at the Fermi level are averaged over about 0.1 eV, so beside a steep edge they take in its tail.", "The rest of the states lies in shells that aren't named, such as most elements' outer s, or in no orbital, as between the atoms. Most metals' empty p shells aren't projected on, so their neighbours' counts and shares take in part of that weight."], "structure": {"cell": {"a": 3.078, "c": 14.167}, "sites": [["Mg", "1a", 0, 0, 0], ["Ti", "2g", 0, 0, 0.3447], ["Ti", "2h", "1/3", "2/3", 0.1846], ["Ga", "1d", "1/3", "2/3", 0.5], ["C", "2i", "2/3", "1/3", 0.264]], "relaxed_in": "r²SCAN", "starting_structure": "a calculated one from the Open Quantum Materials Database"}, "values": {"filled_shells": {"Ti 3d": {"electrons_per_atom": 2.8, "centre_eV": -2.09, "lower_mark_eV": -6.1, "upper_mark_eV": -0.3}, "Ga 4s": {"electrons_per_atom": 1.2, "centre_eV": -5.81, "lower_mark_eV": -8.5, "upper_mark_eV": -2.5}, "Ga 4p": {"electrons_per_atom": 2.3, "centre_eV": -2.43, "lower_mark_eV": null, "upper_mark_eV": -0.8}, "C 2p": {"electrons_per_atom": 3.4, "centre_eV": -3.45, "lower_mark_eV": -4.8, "upper_mark_eV": -2.4}}, "states_at_the_fermi_level_per_eV_per_atom": 0.46, "mean_states_per_eV_per_atom_in_ranges_from_the_fermi_level": {"−1.5 to 0 eV": 0.7, "−0.3 to 0 eV": 0.69, "0 to 0.3 eV": 0.42, "0 to 1.5 eV": 0.51}, "shares_at_the_fermi_level_percent": {"Ti 3d": 76, "Ga 4p": 4, "C 2p": 3, "Ga 4s": 1, "the rest": 17}, "states_at_the_fermi_level_per_eV_per_atom_of_its_element": {"Ti 3d": 0.7, "Ga 4s": 0.026, "Ga 4p": 0.16, "C 2p": 0.05}}, "ground_state": {"method": "r²SCAN", "program": "our DFT code", "energy_above_hull_meV_per_atom": 45, "magnetic_order": "none"}, "notes_on_the_results": {"notes": ["Part of Ga 4p lies far down, among the s bands, which pull its lower mark down to −6.9 eV, so that isn't given as a value.", "Within 1.5 eV of the Fermi level the density of states, per eV and atom and averaged over about 0.1 eV, is highest (0.95) at −1.30 eV. It stays above half of that from −1.48 to −0.03 eV. Within 1.5 eV of the Fermi level it is lowest (0.37) at +0.30 eV."]}, "run_times": {"this_property": ["Our DFT code, r²SCAN single point with density of states (8 atoms, 507 k-points, 3,125-point k-mesh for the density of states): 40 s on 4 vCPUs (AMD EPYC)."]}}